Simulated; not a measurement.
{"formula": "SrLaAuO3", "space_group": "Cmcm", "property": "band gap under pressure", "method": {"name": "r²SCAN, from cells of slightly less and more volume with the shape and atoms relaxed, at 0 K", "program": "dft", "known_error": "In our tests of r²SCAN on nine mostly stiff crystals without moments, the gap's dE/d ln V was on average 1.0 eV from the measured one and its dE/dP 7 meV per GPa, though a soft crystal's error per GPa can be many times that."}, "notes": ["The slopes leave out spin–orbit coupling, which can change them.", "The remaining notes are on the crystal's structure and ground state.", "In our tests on compounds of Rh, Ir, Pd, Pt or Au with oxygen or a halogen, the gap in r²SCAN was typically 30 to 50% narrower than HSE06's, which may itself be too wide.", "With spin–orbit coupling a gap in r²SCAN is usually too narrow, so it needn't be nearer the real one than the gap without."], "caution": "Some of these results are doubtful; see the notes after them.", "structure": {"cell": {"a": 3.955, "b": 13.346, "c": 8.672}, "sites": [["Sr", "4c", 0, 0.3208, 0.25], ["La", "4a", 0, 0, 0], ["Au", "4c", 0, 0.623, 0.25], ["O", "4c", 0, 0.9254, 0.25], ["O", "8f", 0, 0.3834, 0.52]], "relaxed_in": "r²SCAN", "starting_structure": "a calculated one from the Open Quantum Materials Database"}, "values": {"gap_slope_with_pressure_meV_per_GPa": 11.2, "gap_slope_with_log_volume_eV": -0.61, "least_direct_gap_slope_with_log_volume_eV": -0.29, "hydrostatic_bulk_modulus_GPa": 54.3}, "ground_state": {"method": "r²SCAN", "program": "dft", "energy_above_hull_meV_per_atom": 95, "band_gap_eV": 2.53, "band_gap_with_spin_orbit_eV": 2.4, "magnetic_order": "none"}, "notes_on_the_results": {"notes": ["With 2% less and more volume (steps of 0.02 in ln V), and the shape and atoms relaxed, the pressure changes by +1.15 and −1.02 GPa, which is a bulk modulus of 54.3 GPa. Each 1% of volume changes a by 0.23%, b by 0.67% and c by 0.09%.", "The r²SCAN gap changes by +14 meV when squeezed and by −11 meV when stretched, so dE/d ln V is −0.61 eV and dE/dP is 11.2 meV per GPa.", "The least direct gap changes by +7 meV when squeezed and by −5 meV when stretched, so its dE/d ln V is −0.29 eV and its dE/dP is 5.3 meV per GPa.", "In this method a strain lowers the structure's energy, so it is mechanically unstable, and these results are for it with its symmetry kept.", "A slope of under 1 eV in the volume is within the method's error, so even its sign is unsure."]}, "run_times": {"this_property": ["r²SCAN relaxation in a fixed cell, 6 runs (12 atoms, 240 k-points): from 13 s (1 step) to 22 s (4 steps) on 16 vCPUs (AMD EPYC), summing to 1.7 min.", "r²SCAN single point with band energies, 3 runs (12 atoms, bands at 29 k-points): from 14 s (40 k-points) to 19 s (48 k-points) on 4 vCPUs (AMD EPYC), summing to 51 s.", "Together these used 31 vCPU-minutes."]}}